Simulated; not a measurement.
{"formula": "Tl2PbAuBr6", "space_group": "P-1", "property": "refractive index and optical absorption", "method": {"name": "r²SCAN+rVV10 by independent particles, moved to HSE06's gap, without excitons, local fields, phonons or spin–orbit coupling", "program": "dft", "known_error": "We have no test on magnets, and in our tests on 54 other crystals with direct gaps over 1.2 eV, it missed the refractive index measured below the gap by 3% on average."}, "notes": ["The onsets share the error of HSE06's gap. We have no test on such magnets, and in our tests on 44 magnetic insulators of 3d metals HSE06 missed the measured gap by 0.7 eV on average.", "The remaining notes are on the crystal's structure and ground state.", "Without spin–orbit coupling, the gap in r²SCAN+rVV10 of a compound of Pb, Bi or Po can be far wider than the real one, as it is in PbTe and Bi₂Te₃.", "r²SCAN+rVV10 can choose the wrong magnetic order, or give one to a crystal that really has none."], "caution": "Some of these results are doubtful; see the notes after them.", "values": {"refractive_index_at_long_wavelengths": 3.29, "electronic_permittivity": 10.8, "refractive_index_at_589_nm": 2.06, "refractive_index_at_589_nm_by_polarisation": {"at 34° from b": 1.2, "at 65° from c": 2.25, "at 27° from c": 2.49}, "birefringence_at_long_wavelengths": 2.239, "birefringence_at_589_nm": 1.29, "abbe_number": null, "onset_of_direct_absorption_at_1_per_μm_eV": 0.97, "onset_above_band_gap_eV": 0.18, "onset_of_direct_absorption_at_10_per_μm_eV": 0.97, "direct_absorption_at_589_nm_per_μm": 2.6, "efficiency_of_an_ideal_solar_cell_0.5_μm_thick_by_direct_absorption_percent": 22.9}, "structure": {"cell": {"a": 7.081, "b": 7.801, "c": 7.88, "alpha": 116.15, "beta": 116.41, "gamma": 92.61}, "sites": [["Tl", "2i", 0.2526, 0.7855, 0.5125], ["Pb", "1a", 0, 0, 0], ["Au", "1e", 0.5, 0.5, 0], ["Br", "2i", 0.2155, 0.1797, 0.4819], ["Br", "2i", 0.2235, 0.3812, 0.0739], ["Br", "2i", 0.3341, 0.7901, 0.9859]], "relaxed_in": "r²SCAN+rVV10", "starting_structure": "a calculated one from the Alexandria database"}, "ground_state": {"method": "r²SCAN+rVV10", "program": "dft", "energy_above_hull_meV_per_atom": 93, "magnetic_order": "antiferromagnetic"}, "notes_on_the_results": {"notes": ["Every transition is moved up by 0.58 eV, which makes the least direct gap 0.97 eV, as in HSE06. The band gap in HSE06 is 0.79 eV, and without phonons nothing is absorbed between the two.", "The transition across r²SCAN+rVV10's least direct gap is weak: its Kane energy 2|p|²/m is 0.69 eV, as a mean over polarisations. No transition at that point up to 3.0 eV higher has a mean Kane energy of 1 eV. But absorption is strong just above that gap, so the transition across the least direct gap doesn't describe the edge.", "Up to 8 eV, the mean ε₂, smoothed by 0.1 eV, has peaks of 31 at 1.0 eV, 1.9 at 2.5 eV, 1.7 at 3.4 eV and 7.0 at 6.4 eV.", "Light of 589 nm lies above the direct gap, so the index there is the real part of a complex one, which we haven't tested and which can change fast with the wavelength. The mean index rises by 0.3245 from 656 to 486 nm, for an Abbe number of 3.3, which doesn't count, since the crystal absorbs at or near those wavelengths.", "Sunlight (AM1.5G) offers 55.0 mA/cm² above the band gap of 0.79 eV, of which a film 500 nm thick on a mirror, with no reflection at its front, absorbs 49.1 by direct transitions. With only the radiative loss of a perfect absorber with that gap, a film's efficiency would be 22.9%. That is as uncertain as the absorption near the edge.", "The shift exceeds the gap that it corrects, so the strength of the absorption near the edge is uncertain. Where that absorption is strong, the index is uncertain too, even at long wavelengths. In a magnet one shift for all transitions is crude, and those within an ion's own shell, which colour many such crystals, are missing. If p, d or f levels of Tl, Pb and Au form a band edge, spin–orbit coupling mixes them, which can brighten a weak or forbidden transition, though not one that parity forbids.", "The remaining notes are on the crystal's structure and ground state.", "The crystal's relaxation began in space group P1 with 10 atoms in the primitive cell, and ended within 0.03 Å of the higher symmetry of space group P-1.", "Against the structure on which the magnetic orders were first compared, the lowest one's relaxation strains the crystal by up to 1.1% and shifts atoms by up to 0.07 Å."]}, "run_times": {"this_property": ["HSE06 single point with band energies, 3 runs (20 atoms, 12 k-points, spin-polarised): from 1.8 min (bands at 9 k-points) to 2.6 min (bands at 15 k-points) on 32 vCPUs (Intel Xeon), summing to 6.7 min.", "r²SCAN+rVV10 single point with independent-particle optics (20 atoms, 168 k-points, 216 bands, k·p interpolation between the k-points, spin-polarised): 11 min on 16 vCPUs (Intel Xeon).", "r²SCAN+rVV10 single point with independent-particle optics (20 atoms, 168 k-points, 1 k-point for the optics, 27 empty bands, spin-polarised): 4.1 min on 16 vCPUs (Intel Xeon).", "Together these used 7.6 vCPU-hours."]}}